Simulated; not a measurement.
{"formula": "TlFeCr2O8", "space_group": "C2/m", "property": "refractive index and optical absorption", "method": {"name": "r²SCAN+U by independent particles, moved to HSE06's gap, without excitons, local fields, phonons or spin–orbit coupling", "program": "dft", "known_error": "We have no test on magnets, and in our tests on 54 other crystals with direct gaps over 1.2 eV, it missed the refractive index measured below the gap by 3% on average."}, "notes": ["In a magnet one shift for all transitions is crude, and those within an ion's own shell, which colour many such crystals, are missing. If p, d or f levels of Tl form a band edge, spin–orbit coupling mixes them, which can brighten a weak or forbidden transition, though not one that parity forbids.", "The onsets share the error of HSE06's gap. In our tests on 44 magnetic insulators of 3d metals, HSE06 missed the measured gap, mostly an edge of absorption, by 0.7 eV on average, and was usually too wide.", "The remaining notes are on the crystal's structure and ground state.", "In our tests on oxides, the gap in r²SCAN with a U missed measured ones by 0.5 eV on average, and was about as often too wide as too narrow.", "r²SCAN+U can choose the wrong magnetic order, or give one to a crystal that really has none."], "caution": "The crystal's structure or ground state is in some doubt; see the notes after the results.", "structure": {"cell": {"a": 8.698, "b": 5.509, "c": 7.824, "beta": 95.3}, "sites": [["Tl", "2a", 0, 0, 0], ["Fe", "2c", 0, 0, 0.5], ["Cr", "4i", 0.3746, 0, 0.7041], ["O", "4i", 0.2263, 0, 0.5592], ["O", "4i", 0.321, 0, 0.8943], ["O", "8j", 0.02, 0.2517, 0.3198]], "relaxed_in": "r²SCAN+U (U = 2.5 eV on Fe and 1 eV on Cr)", "starting_structure": "a calculated one from the Materials Project"}, "values": {"refractive_index_at_long_wavelengths": 2.21, "electronic_permittivity": 4.91, "refractive_index_at_589_nm": 2.37, "refractive_index_at_589_nm_by_polarisation": {"along a": 2.32, "perpendicular to the ab plane": 2.37, "along b": 2.43}, "birefringence_at_long_wavelengths": 0.079, "birefringence_at_589_nm": 0.11, "abbe_number": 8.8, "onset_of_direct_absorption_at_1_per_μm_eV": 3.04, "onset_above_band_gap_eV": 0.08, "onset_of_direct_absorption_at_10_per_μm_eV": 3.25, "direct_absorption_at_589_nm_per_μm": 0, "efficiency_of_an_ideal_solar_cell_0.5_μm_thick_by_direct_absorption_percent": 4.2}, "ground_state": {"method": "r²SCAN+U", "program": "dft", "energy_above_hull_meV_per_atom": 0, "magnetic_order": "antiferromagnetic"}, "notes_on_the_results": {"notes": ["Every transition is moved up by 0.73 eV, which makes the least direct gap 2.97 eV, as in HSE06. That is also its band gap, to within 0.02 eV.", "The transition across r²SCAN+U's least direct gap is forbidden or nearly so: its Kane energy 2|p|²/m is under 0.01 eV. The first transition at that point whose mean Kane energy is 1 eV or more lies 1.03 eV higher.", "The polarisations' onsets lie close together: their spread, from where one reaches 1 per μm to where all do, is 0.07 eV.", "Up to 10 eV, the mean ε₂, smoothed by 0.1 eV, has peaks of 6.2 at 4.2 eV, 5.0 at 5.9 eV and 4.8 at 7.5 eV.", "Sunlight (AM1.5G) offers 2.1 mA/cm² above the band gap of 2.95 eV, of which a film 500 nm thick on a mirror, with no reflection at its front, absorbs 1.7. With only the radiative loss of a perfect absorber with that gap, a film's efficiency would be 4.2%.", "The remaining notes are on the crystal's structure and ground state.", "Learned potentials relaxed some other structures of this formula and put them higher, and DFT didn't calculate them, so one may still be lower."]}, "run_times": {"this_property": ["HSE06 single point with band energies (24 atoms, 30 k-points, bands at 6 k-points, spin-polarised): 2.2 min on 16 vCPUs (Intel Xeon).", "r²SCAN+U single point with independent-particle optics (24 atoms, 120 k-points, 60-point k-mesh for the optics, 213 bands, k·p interpolation between the k-points, spin-polarised): 57 s on 16 vCPUs (AMD EPYC).", "r²SCAN+U single point with independent-particle optics (24 atoms, 120 k-points, 1 k-point for the optics, 66 empty bands, spin-polarised): 43 s on 16 vCPUs (AMD EPYC).", "Together these used 62 vCPU-minutes."]}}